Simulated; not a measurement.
{"formula": "SrYPt2As2", "space_group": "P6_3/mmc", "property": "electron–phonon coupling and superconductivity", "method": {"name": "Harmonic phonons and their coupling to the electrons by linear response in r²SCAN, without spin–orbit coupling, and then the isotropic Eliashberg equations, with an assumed μ* of 0.13, the conventional value (arXiv:cond-mat/9604124), which we take at the phonons' root mean square energy", "program": "dft", "known_error": "In our tests on 39 superconductors it gave 0.3 to 5.5 times the measured transition temperature, and typically 1.3 times, on 20 its λ was typically 1.5 times the value inferred from experiment, and a few metals that hardly superconduct, or don't, got transitions of up to 12 K."}, "notes": ["The mesh of phonons stands for a supercell 13 Å wide. The electrons' smearing of 0.4 eV, with which the phonons were calculated, can hide a weak charge-density wave. For the sums over the Fermi surface, the phonons and their coupling were interpolated onto a much denser mesh.", "Spin–orbit coupling is left out, which may matter with Pt.", "Our own script gets the gap at 0 K, which is Δ and not 2Δ, from the isotropic transition by Mitrović's fit, the coherence length from that gap, and the penetration depth from λ and the plasma energy, as means over directions for a crystal without defects."], "caution": "Some of these results are doubtful; see the notes after them.", "structure": {"cell": {"a": 4.267, "c": 16.742}, "sites": [["Sr", "2b", 0, 0, 0.25], ["Y", "2a", 0, 0, 0], ["Pt", "4f", "1/3", "2/3", 0.1111], ["As", "4f", "1/3", "2/3", 0.6194]], "relaxed_in": "r²SCAN", "starting_structure": "a calculated one, made by putting other elements into a structure from the Materials Project or the Crystallography Open Database and relaxing it with the learned potential PET-OMat"}, "values": {"electron_phonon_coupling_lambda": 0.43, "lambda_by_the_element_that_moves": {"Sr": 0.05, "Y": 0.07, "Pt": 0.18, "As": 0.13}, "three_lowest_branches_share_of_lambda_percent": 13, "most_strongly_coupled_share_of_the_zone_that_gives_half_of_lambda_percent": 41, "superconducting_temperature_K": 0.31, "superconducting_temperature_at_other_mu_star_K": {"0.10": 0.65, "0.16": 0.12}, "superconducting_temperature_anisotropic_K": 0.34, "superconducting_temperature_by_mcmillans_formula_K": 0.35, "superconducting_temperature_by_allen_and_dynes_formula_K": 0.36, "superconducting_gap_meV": 0.047, "london_penetration_depth_nm": 60, "coherence_length_nm": 2000, "sommerfeld_coefficient_with_phonon_enhancement_mJ_per_K2_per_mol_of_formula_units": 6.1, "states_of_both_spins_at_fermi_level_per_eV_per_atom": 0.3, "plasma_energy_eV": 3.9, "root_mean_square_fermi_speed_1e6_m_per_s": 0.65, "coupling_weighted_logarithmic_mean_phonon_energy_meV": 11, "coupling_weighted_root_mean_square_phonon_energy_meV": 13, "lambda_times_mean_square_phonon_energy_meV2": 74, "phonon_energy_below_which_half_of_lambda_lies_meV": 9.8, "highest_phonon_energy_meV": 30}, "ground_state": {"method": "r²SCAN", "program": "dft", "energy_above_hull_meV_per_atom": 0, "magnetic_order": "none"}, "notes_on_the_results": {"notes": ["The anisotropic transition temperature is from equations that let the gap vary over the Fermi surface, and follow the density of states away from the Fermi level. At a quarter of that temperature, the middle 90% of the states at the Fermi level have gaps of 0.036 to 0.061 meV, a spread of 50% of their mean. With a transition under 1 K, that spread is unsure, and isn't among the values.", "With an eighth of the points on the mesh for the Fermi surface, λ comes out within 1%, and the transition within 0.1 K. The full mesh's density of states is within 3% of the converged one. The phonons' own mesh wasn't refined. The phonons were calculated directly at none of the wavevectors that would double the primitive cell, so an instability there could be missed."]}, "run_times": {"this_property": ["r²SCAN single point, 2 runs (12 atoms): 18 s (54 k-points) and 22 s (432 k-points) on 4 vCPUs (Intel Xeon).", "r²SCAN relaxation (12 atoms, 243 k-points, 4 steps): 11 s on 16 vCPUs (Intel Xeon).", "r²SCAN DFPT electron–phonon coupling with its ground state, Boltzmann resistivity and Eliashberg equations (12 atoms, 243 k-points, 9-point q-mesh, 4,608-point fine k- and q-mesh): 35 min on 60 vCPUs (Intel Xeon).", "Together these used 36 vCPU-hours."]}}